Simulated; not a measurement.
{"formula": "Na2CuP2O7", "space_group": "C2/c", "property": "surface energy and band edges", "of": {"face": "(1 1 0)", "termination": "O, with O at 1.17 Å, P at 1.36 Å, Na at 1.77 Å, 2 O at 2.02 Å and O at 2.25 Å beneath it as cut"}, "method": {"name": "r²SCAN on a slab", "program": "dft"}, "notes": ["The cut isn't flat, but goes round some atoms.", "The cut breaks 17.3 Na–O (2.30 to 2.61 Å) bonds per nm², for the two new faces together.", "The slab is bare and stoichiometric. A learned potential (PET-OMat) chose its cut and starting positions, from which r²SCAN relaxed it.", "The remaining notes are on the crystal's structure and ground state.", "r²SCAN can choose the wrong magnetic order, or give one to a crystal that really has none."], "caution": "Some of these results are doubtful; see the notes after them.", "structure": {"cell": {"a": 14.594, "b": 5.749, "c": 7.984, "beta": 114.61}, "sites": [["Na", "8f", 0.2289, 0.1397, 0.2984], ["Cu", "4a", 0, 0, 0], ["P", "8f", 0.1052, 0.342, 0.8443], ["O", "4e", 0, 0.5179, 0.25], ["O", "8f", 0.1015, 0.2159, 0.0101], ["O", "8f", 0.1086, 0.1687, 0.6996], ["O", "8f", 0.1892, 0.4848, 0.3985]], "relaxed_in": "r²SCAN", "starting_structure": "a measured one from the Crystallography Open Database", "slab": {"atoms": 48, "thickness_A": 10.6, "surface_cell": {"a": 7.84, "b": 7.98, "gamma": 112.8}}}, "values": {"surface_energy_J_per_m2": null, "ionisation_energy_eV": null, "electron_affinity_eV": null}, "ground_state": {"method": "r²SCAN", "program": "dft", "energy_above_hull_meV_per_atom": 0, "magnetic_order": "antiferromagnetic"}, "notes_on_the_results": {"notes": ["More than 3.5 Å below the face, neighbouring atoms move 0.5 Å against each other as the slab relaxes, so it may no longer be a piece of this crystal. So its figures are unreliable, and none is given as a value.", "The remaining notes are on the crystal's structure and ground state.", "Without a U, the gap in r²SCAN of a compound with moments on an open d shell can be several times too narrow."], "on_the_method": {"known_error": "None applies, since it gives no value."}}, "run_times": {"this_property": ["The learned potential PET-OMat, first guess at the structure, which DFT may not use (24 atoms): 8 s on 4 vCPUs (AMD EPYC).", "The learned potential PET-OMat, screening and relaxations of candidate slabs, 3 runs (at most 96 atoms): from 3.0 min (1 face) to 20 min (15 faces) on 16 vCPUs, summing to 26 min.", "r²SCAN relaxation in a fixed cell, 5 runs (spin-polarised, cell with vacuum): from 72 s (72 atoms, 9 k-points, 7 steps) to 5.8 min (96 atoms, 6 k-points, 27 steps) on 16 vCPUs, summing to 12 min.", "r²SCAN single point, 10 runs (spin-polarised): from 8 s (24 atoms, 45 k-points) to 2.9 min (144 atoms, 12 k-points, cell with vacuum) on 16 vCPUs (AMD EPYC), summing to 7.8 min.", "r²SCAN single point with band energies, 3 runs (spin-polarised): from 9 s (24 atoms, 30 k-points, bands at 1 k-point) to 3.4 min (144 atoms, 12 k-points, bands at 17 k-points, cell with vacuum) on 16 vCPUs, summing to 5.1 min.", "HSE06 single point with band energies (24 atoms, 30 k-points, bands at 4 k-points, spin-polarised): 62 s on 16 vCPUs (AMD EPYC).", "HSE06 single point, 2 runs (6 k-points, spin-polarised, cell with vacuum): 2.3 min (48 atoms) and 12 min (96 atoms) on 16 vCPUs.", "Together these used 18 vCPU-hours.", "These runs were for 3 cuts of its faces together."]}}